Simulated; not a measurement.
{"formula": "La2GaSi2", "space_group": "Immm", "property": "relaxed structure and formation energy", "method": {"name": "r²SCAN", "program": "dft", "known_error": "On alloys and other crystals with few anions or none in our tests, it missed measured formation enthalpies by 0.05 eV per atom and volumes by 1.5% on average. Its competing phases and elements may have used any of our builds. Put on one zero, their energies agreed within 0.13 meV per atom in nine of ten, but about one magnetic run in fifty ended in another state."}, "notes": ["The hull is built from a list of measured and predicted phases of these elements, in the same method. Most of those were relaxed by a learned potential and then loosely by DFT, which in a few left the potential's cell as it was.", "The states at the Fermi level are averaged over about 0.1 eV.", "The formation energy is relative to double hcp La, α-Ga and diamond Si."], "structure": {"cell": {"a": 4.292, "b": 5.921, "c": 9.335}, "sites": [["La", "4i", 0, 0, 0.2868], ["Ga", "2b", 0, 0.5, 0.5], ["Si", "4g", 0, 0.2975, 0]], "relaxed_in": "r²SCAN", "before_relaxation": {"source": "a guess, made by putting other elements into a known structure and scaling its cell", "space_group": "Immm", "cell": {"a": 4.15, "b": 6.406, "c": 8.78}, "sites": [["La", "4i", 0, 0, 0.2811], ["Ga", "2b", 0, 0.5, 0.5], ["Si", "4g", 0, 0.2917, 0]]}}, "values": {"formation_energy_eV_per_atom": -0.676, "energy_above_hull_meV_per_atom": 134, "cohesive_energy_eV_per_atom": 4.68, "band_gap_eV": 0.0, "states_at_fermi_level_per_eV_per_atom": 0.62, "unenhanced_sommerfeld_coefficient_mJ_per_K2_per_mol_of_atoms": 1.47, "density_g_per_cm3": 5.65, "volume_Å3_per_atom": 23.72, "magnetic_order": "none", "dimensions_of_bonding": 3, "is_polar": false, "nearest_neighbours_Å": {"Si–Si": 2.4, "Ga–Si": 2.78, "La–Si": 3.16}, "neighbours": {"La": "6 Si (4 at 3.16 and 2 at 3.20 Å), 4 Ga (2 at 3.43 and 2 at 3.57 Å) and 5 La (4 at 3.72 and 1 at 3.98 Å)", "Ga": "4 Si at 2.78 Å and 8 La (4 at 3.43 and 4 at 3.57 Å)", "Si": "1 Si at 2.40 Å, 2 Ga at 2.78 Å and 6 La (4 at 3.16 and 2 at 3.20 Å)"}, "lowest_mixture_of_other_formulas": [{"formula": "LaGaSi", "space_group": "I4_1md", "share_of_atoms": 0.6, "formation_energy_eV_per_atom": -0.81, "structure_is_from": "the Materials Project"}, {"formula": "LaSi", "space_group": "Cmcm", "share_of_atoms": 0.4, "formation_energy_eV_per_atom": -0.809, "structure_is_from": "the Materials Project"}], "energy_above_that_mixture_meV_per_atom": 134}, "notes_on_the_results": {"notes": ["DFT reaches this structure both by itself and after a learned potential has taken the relaxation's first steps. No distortion of lower symmetry was looked for, except any that an order of spins or orbitals brings, so the crystal may be unstable against one.", "Another structure of this formula, one built by analogy with a form of La₂InSi₂, in space group Pbam, lies 49 meV per atom below the crystal. That structure has a formation energy of −0.724 eV per atom and 25.5 Å³ per atom, and is listed with 20 atoms in its primitive cell. On its own mesh of k-points, that structure's gap is zero in r²SCAN.", "No lower state came from starting with parallel or opposed spins."]}, "run_times": {"relaxation_and_ground_state": ["The learned potential PET-MAD, first guess at the structure, which DFT may not use (5 atoms): 16 s on 4 vCPUs (AMD EPYC).", "r²SCAN single point, 10 runs: from 6 s (5 atoms, 256 k-points, light settings) to 15 s (10 atoms, 128 k-points, spin-polarised, light settings) on 4 vCPUs (AMD EPYC), summing to 1.8 min.", "r²SCAN single point, 2 runs (10 atoms, 128 k-points, spin-polarised, light settings): 8 to 9 s each on 16 vCPUs (AMD EPYC).", "r²SCAN relaxation, 4 runs (5 atoms): from 4 s (135 k-points, 2 steps) to 22 s (135 k-points, spin-polarised, 7 steps) on 4 vCPUs (AMD EPYC), summing to 61 s.", "r²SCAN relaxation (5 atoms, 864 k-points, 5 steps): 12 s on 16 vCPUs (AMD EPYC).", "r²SCAN single point with band energies (5 atoms, 432 k-points, bands at 327 k-points): 8 s on 16 vCPUs (AMD EPYC).", "Together these used 22 vCPU-minutes."]}}